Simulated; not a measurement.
{"property": "formation energy and charge levels of a defect in a 2D semiconductor or insulator", "host": "monolayer ZrS₂ (1T)", "formula": "ZrS2", "defect": "Re on a site of Zr beside an adatom of H", "symbol": "Re_Zr–H_ad", "series": ["Atoms on a site of Zr, beside an adatom of H, in monolayer ZrS₂, with what is put in changing", "Monolayers with Re on the site of a cation beside H as an adatom, with the host changing"], "method": "Plane-wave PAW DFT in our DFT code, on a free-standing monolayer that repeats only in its plane, with no symmetry and no vibrations. r²SCAN+rVV10 made 115 rough relaxations in a cell of 36 sites at one k-point, from different sites, remade bonds, random moves and net spins, and from the lowest neutral shapes among 120 relaxations in a learned potential. The search had no starts from the learned potential PET-MAD. In 3,051 other cases its starts gave a neutral form over 0.1 eV (4% of a typical gap) below the other first starts' in 1.0%, and such a form of another defect in 2.4%. That test covered only neutral states. r²SCAN+rVV10 relaxed the lowest few at each charge in the main cell of 108 sites at Γ, and HSE06, which has no dispersion here, relaxed the lowest few of those, and each charge's shape at the next. r²SCAN+rVV10 also tried HSE06's lowest. rev-vdW-DF2 relaxed only r²SCAN+rVV10's lowest, or failing that HSE06's. Each of these three functionals has its own lattice, which is held. Forces were brought under 0.025 eV/Å. The charges from −2 to +2 were tried. The screened hybrid is a single point on HSE06's structure. It is r²SCAN with a share of exact exchange that follows the sheet's calculated screening, from 9% at short range to 100% at long range. Spin–orbit coupling is only in the values that name it, which are single points with any moment along the normal. Each listed charge's lowest state in the main cell was tested by our DFT code's search for lower electronic states. A charged cell is corrected to a lone defect by our own form of the dielectric-slab correction (after Komsa and others, Phys. Rev. X 4, 031044), with r²SCAN+rVV10's static polarisabilities and the far atoms' potentials.", "lab_check_and_known_error": "This kind missed its lab check for levels, sites and ionisation energies, and passed it for the type of doping. The levels were measured by tunnelling in Mo and W dichalcogenides on substrates, while these sheets are free, and are themselves uncertain by 0.1 to 0.35 eV. With spin–orbit shifts added, HSE06's one-electron levels missed 21 measured depths by 0.30 eV on average (14% of the gap, against a mark of 10%), mostly by being shallower, and ordered 87% of clearly different pairs rightly. Its charge transition levels missed 12 by 0.29 eV (15%), the screened hybrid's by 0.27 (14%), and both ordered only 55% rightly. HSE06 had the measured type of doping in 24 of 26 cases, and the site, shape or spin in 10 of 14, some of them measured on thicker crystals, and two hosts' ionisation energies missed by 3% on average. Before doubtful measurements were set aside those were 25 of 29, 10 of 15 and, for three hosts, 6%. No formation energy was checked against a measurement. In r²SCAN+rVV10, and mostly in Mo and W dichalcogenides, a cell about twice as large moved formation energies and levels by 0.02 eV on average (under 1% of the mean energy or gap), though a shallow carrier's can move by 0.2. In that functional VASP repeated 49 formation energies to 0.02 eV on average (0.7% of their mean size), and 99 levels to under 0.01 eV (0.3% of the gap). In 59 cases from across this kind, a search with three times the starts found an HSE06 state that was over 0.1 eV lower (4% of a typical gap) at 10 of 195 charges, by up to 0.85 eV, though at none in a Mo or W dichalcogenide.", "definitions": "A defect counts as named while its guests stay near their sites and no other atom leaves its own by most of a bond. Other defects of the same atoms, such as swaps, weren't searched in full. Charge transition levels are thermodynamic, between the lowest shapes and spins found at each charge, and include the weakly screened energy of charging a sheet in vacuum. Of the band gaps, only the screened hybrid's and G₀W₀'s have that energy too, so a level just beyond another method's edge (a negative depth) can be inside a free sheet's gap. The screened hybrid's depths can be a few tenths of an eV too large, as its gap is mostly wider than G₀W₀'s and lacks spin–orbit coupling. A substrate or a dielectric would narrow the gap, and make donors and acceptors shallower. A carrier spreads over the cell if its mean weight on the outer half of the atoms is over 60% of that on all. A charge that is only such a carrier isn't counted, and a method that doesn't hold a charge has no value for its levels. A defect that is positive at mid-gap acts as a donor, and one that is negative as an acceptor, while a neutral one may still be a deep trap. There two charges are given where a level lies within 0.1 eV, and a neutral defect's spread carrier counts as given up. The screening length is 2π times the in-plane polarisability. One-electron levels are Kohn–Sham eigenvalues above that method's valence band, aligned by the far atoms with no charge correction. They're among the ten bands on either side of the last filled one, less those that spread over the cell. Without spin or spin–orbit coupling each holds two electrons. HSE06's solid reservoirs have r²SCAN+rVV10's cells, which are scaled to its own minimum unless they hold layers, chains or molecules. In a limit that is rich in one of the host's elements, the monolayer sets the other's, and no further compound is considered. A method in which the monolayer is unstable against its elements has no such limits. Heights count from the bent sheet, and nearest atoms are in Å from the defect's middle, with z along the normal. Moments are Hirshfeld's. A small v is a vacancy.", "notes": ["HSE06 suits metals poorly, so its formation energies that rest on metallic Re are less sure, though the levels don't rest on that. In HSE06, r²SCAN+rVV10 and rev-vdW-DF2 that metal has a cohesion of about 6.8, 8.0 and 8.1 eV an atom.", "In the screened hybrid the charge +2 is stable over less than 0.15 eV, which is within the method's error."], "host_values": {"lattice_constants_Å": {"HSE06": [3.678], "r²SCAN+rVV10": [3.678], "rev-vdW-DF2": [3.664]}, "bonds_in_HSE06_Å": {"Zr–S": [2.56]}, "band_gap_eV": {"HSE06": 2.05, "screened hybrid": 2.86, "r²SCAN+rVV10": 1.54, "rev-vdW-DF2": 1.14, "r²SCAN+rVV10 with spin–orbit coupling": 1.49, "G₀W₀ from r²SCAN, on HSE06's structure": 2.77}, "valence_band_from_the_vacuum_eV": {"HSE06": -7.11, "screened hybrid": -7.51, "r²SCAN+rVV10": -6.8, "rev-vdW-DF2": -6.59, "r²SCAN+rVV10 with spin–orbit coupling": -6.76}, "static_screening_length_in_r²SCAN+rVV10_Å": 122.3, "carriers_trapped_by_the_perfect_sheet": {"about": "In the same cells and methods, the sheet with no defect was searched for a pair of holes or of electrons that traps itself, from joined atoms and broken bonds, and in HSE06 for a single carrier, from a few distortions. A positive depth means that they are lower trapped than in the band, and a negative one that the state is metastable. No barrier to trapping was calculated, and none of this was checked against a measurement.", "states": [{"carriers": "two holes", "structure_in_HSE06": "Of the host's atoms, these have drawn together: S–S from 3.68 to 2.08 Å. Of the host's atoms, these have drawn apart: S–Zr from 2.56 to 3.67 Å (×2). The sheet bends by 0.3 Å across the cell.", "transition": "(+2/0)", "above_the_valence_band_eV": {"HSE06": -0.04, "screened hybrid": 0.24, "r²SCAN+rVV10": -0.44}}]}, "formation_energy_eV_per_formula_unit": {"HSE06": -5.29, "r²SCAN+rVV10": -5.19, "rev-vdW-DF2": -4.7}}, "formation_energy_when_neutral_eV": {"from hcp Re, H₂ gas and hcp Zr": {"HSE06": 5.03, "r²SCAN+rVV10": 5.31, "rev-vdW-DF2": 4.99}, "on the two limits": "They are lower bounds, since a guest's own compounds with the host's elements may form first, which can raise them by several eV.", "Zr-rich, with Re from hcp Re and H from H₂ gas": {"HSE06": 5.03, "r²SCAN+rVV10": 5.31, "rev-vdW-DF2": 4.99}, "S-rich, with Re from hcp Re and H from H₂ gas": {"HSE06": -0.26, "r²SCAN+rVV10": 0.12, "rev-vdW-DF2": 0.29}}, "energy_to_part_it_into_its_two_neutral_defects_eV": {"HSE06": 0.53, "r²SCAN+rVV10": 0.4, "rev-vdW-DF2": 0.47}, "charge_with_the_Fermi_level_at_mid_gap": {"HSE06": "+1", "screened hybrid": "+1", "r²SCAN+rVV10": "+1", "rev-vdW-DF2": "+1 or 0"}, "charges_stable_within_the_gap": {"HSE06": [1, 0, -1], "screened hybrid": [2, 1, 0, -1, -2]}, "charge_transition_levels": [{"transition": "(+2/+1)", "from_the_vacuum_eV": {"HSE06": -7.12, "screened hybrid": -7.12, "r²SCAN+rVV10": -6.96, "rev-vdW-DF2": -6.76, "r²SCAN+rVV10 with spin–orbit coupling": -6.94}, "above_the_valence_band_eV": {"HSE06": -0.01, "screened hybrid": 0.38, "r²SCAN+rVV10": -0.16, "rev-vdW-DF2": -0.17, "r²SCAN+rVV10 with spin–orbit coupling": -0.19}, "below_the_conduction_band_eV": {"HSE06": 2.07, "screened hybrid": 2.48, "r²SCAN+rVV10": 1.7, "rev-vdW-DF2": 1.3, "r²SCAN+rVV10 with spin–orbit coupling": 1.68}, "notes_on_the_results": {"caution": ["In HSE06 and the screened hybrid the perfect sheet's own level for trapped holes is deeper than this one or within 0.2 eV of it, so in this step the defect holds them little better, if at all."]}}, {"transition": "(+1/0)", "from_the_vacuum_eV": {"HSE06": -5.77, "screened hybrid": -5.79, "r²SCAN+rVV10": -5.8, "rev-vdW-DF2": -6.04, "r²SCAN+rVV10 with spin–orbit coupling": -5.8}, "above_the_valence_band_eV": {"HSE06": 1.34, "screened hybrid": 1.72, "r²SCAN+rVV10": 1.0, "rev-vdW-DF2": 0.55, "r²SCAN+rVV10 with spin–orbit coupling": 0.96}, "below_the_conduction_band_eV": {"HSE06": 0.72, "screened hybrid": 1.14, "r²SCAN+rVV10": 0.53, "rev-vdW-DF2": 0.59, "r²SCAN+rVV10 with spin–orbit coupling": 0.54}}, {"transition": "(0/-1)", "from_the_vacuum_eV": {"HSE06": -5.39, "screened hybrid": -5.42, "r²SCAN+rVV10": -5.43, "rev-vdW-DF2": -5.66, "r²SCAN+rVV10 with spin–orbit coupling": -5.43}, "above_the_valence_band_eV": {"HSE06": 1.72, "screened hybrid": 2.09, "r²SCAN+rVV10": 1.37, "rev-vdW-DF2": 0.93, "r²SCAN+rVV10 with spin–orbit coupling": 1.33}, "below_the_conduction_band_eV": {"HSE06": 0.33, "screened hybrid": 0.77, "r²SCAN+rVV10": 0.16, "rev-vdW-DF2": 0.2, "r²SCAN+rVV10 with spin–orbit coupling": 0.16}}, {"transition": "(-1/-2)", "from_the_vacuum_eV": {"HSE06": -4.86, "screened hybrid": -4.9, "r²SCAN+rVV10": -4.96, "rev-vdW-DF2": -5.2, "r²SCAN+rVV10 with spin–orbit coupling": -4.95}, "above_the_valence_band_eV": {"HSE06": 2.24, "screened hybrid": 2.61, "r²SCAN+rVV10": 1.84, "rev-vdW-DF2": 1.39, "r²SCAN+rVV10 with spin–orbit coupling": 1.81}, "below_the_conduction_band_eV": {"HSE06": -0.19, "screened hybrid": 0.25, "r²SCAN+rVV10": -0.31, "rev-vdW-DF2": -0.25, "r²SCAN+rVV10 with spin–orbit coupling": -0.32}}], "agreement_of_the_methods": "HSE06, r²SCAN+rVV10 and rev-vdW-DF2 agree on the sign of the formation energy from the elements, and span 0.32 eV, or 6% of the largest. HSE06, screened hybrid, r²SCAN+rVV10 and rev-vdW-DF2 agree on its charge at mid-gap, though a level lies close to there. From the vacuum, the 4 functionals' (+2/+1) levels span 0.36 eV, or 18% of HSE06's gap. From the vacuum, the 4 functionals' (+1/0) levels span 0.27 eV, or 13% of HSE06's gap. From the vacuum, the 4 functionals' (0/-1) levels span 0.27 eV, or 13% of HSE06's gap. From the vacuum, the 4 functionals' (-1/-2) levels span 0.34 eV, or 17% of HSE06's gap.", "states": [{"charge": 2, "method": "HSE06", "net_spin_μB": 2, "structure": "One Re lies 0.11 Å along the normal and 0.30 Å sideways from a site of Zr, with 6 S at 2.24, 2.33, 2.39, 2.43, 2.46 and 2.61 Å and 4 Zr at 3.51 (×2), 3.67 and 3.73 Å. One H lies 1.17 Å beyond the sheet's outer plane of atoms, with 1 S at 1.35 Å. Around a taken site of Zr, S–S has closed from 3.57 to 3.14 Å. The sheet bends by 0.1 Å across the cell. The Re and the H are 3.45 Å apart.", "largest_moments_μB": ["Re 1.43", "S 0.11", "S 0.10", "S 0.09", "S 0.06"], "Bader_charges_e": ["Re +1.48", "H +0.08"], "one_electron_levels_in_the_gap_eV": {"HSE06": ["0.04: up, filled, 75% on S, 18% on Re, 7% on Zr", "1.14: up, empty, 51% on S, 37% on Re, 12% on Zr", "1.66: down, empty, 43% on S, 37% on Re, 19% on Zr", "1.86 (×2): down, empty, 38% on S, 32% on Re, 30% on Zr"], "r²SCAN+rVV10 with spin–orbit coupling": ["0.01: filled", "0.14: filled", "0.58: empty", "1.03: empty", "1.23: empty", "1.31: empty"]}, "charge_correction_eV": 1.81, "nearest_atoms": ["Re 0.90 0.62 -0.13", "H -0.90 -0.62 2.54", "S -1.04 -0.50 1.21", "S 2.43 1.56 -1.47", "S -1.05 1.43 -1.27", "S 2.27 -0.51 1.37", "S 0.68 2.49 1.41", "S 0.66 -1.43 -1.48", "Zr 2.46 3.75 0.11", "Zr 4.40 0.48 0.11", "Zr -1.21 -2.80 -0.26", "S 0.60 -3.70 1.29", "Zr 2.45 -2.71 -0.17", "Zr -3.21 0.56 -0.06", "Zr -1.21 3.69 0.05", "S -2.98 -3.70 1.29"], "next_states_found": [{"higher_by_eV": {"HSE06": 0.08}, "net_spin_μB": 2, "structure": "One Re lies 0.15 Å along the normal and 0.25 Å sideways from a site of Zr, with 6 S at 2.29 (×2), 2.37, 2.48 and 2.51 (×2) Å and 4 Zr at 3.54 (×2), 3.72 and 3.75 Å. One H lies 1.27 Å beyond the sheet's outer plane of atoms, in line with a site of S along the normal, with 1 S at 1.35 Å. Around a taken site of Zr, S–S has closed from 3.68 to 3.23 Å. The Re and the H are 3.32 Å apart."}]}, {"charge": 1, "method": "HSE06", "net_spin_μB": 3, "structure": "One Re lies 0.17 Å sideways from a site of Zr, with 6 S at 2.38, 2.42 (×2), 2.46 (×2) and 2.49 Å and 4 Zr at 3.52 (×2) and 3.64 (×2) Å. One H lies 1.20 Å beyond the sheet's outer plane of atoms, in line with a site of S along the normal, with 1 S at 1.34 Å. The Re and the H are 3.30 Å apart.", "largest_moments_μB": ["Re 2.12", "S 0.15", "S 0.11", "S 0.11", "S 0.09", "S 0.09"], "Bader_charges_e": ["Re +1.41", "H +0.08"], "one_electron_levels_in_the_gap_eV": {"HSE06": ["0.03 (×2): up, filled, 76% on S, 16% on Re, 8% on Zr", "1.92: down, empty, 43% on Zr, 39% on S, 18% on Re", "2.00: down, empty, 49% on Zr, 39% on S, 11% on Re"], "r²SCAN+rVV10 with spin–orbit coupling": ["0.00: filled", "0.05: filled", "0.20: filled", "1.31: empty", "1.39: empty", "1.45: empty"]}, "charge_correction_eV": 0.47, "nearest_atoms": ["Re 0.88 0.51 -0.03", "H -0.88 -0.51 2.57", "S -0.98 -0.57 1.23", "S 2.54 1.46 -1.45", "S 0.74 -1.53 -1.40", "S -0.96 1.40 -1.40", "S 0.74 2.45 1.41", "S 2.49 -0.58 1.41", "Zr 4.40 0.43 0.02", "Zr 2.57 3.60 0.02", "Zr -1.08 3.57 -0.05", "Zr 2.55 -2.73 -0.05", "Zr -1.09 -2.91 -0.20", "Zr -3.06 0.51 -0.20", "S 0.69 -3.80 1.37", "S -2.94 2.50 1.36"]}, {"charge": 0, "method": "HSE06", "net_spin_μB": 2, "structure": "One Re lies 0.06 Å along the normal and 0.30 Å sideways from a site of Zr, with 6 S at 2.42 (×3), 2.46 (×2) and 2.54 Å and 4 Zr at 3.16, 3.45, 3.55 and 3.68 Å. One H lies 1.17 Å beyond the sheet's outer plane of atoms, in line with a site of S along the normal, with 1 S at 1.34 Å. The Re and the H are 3.32 Å apart.", "largest_moments_μB": ["Re 1.46", "S 0.11", "S 0.08", "S 0.07", "S 0.06", "Zr 0.05"], "Bader_charges_e": ["Re +1.17", "H +0.05"], "one_electron_levels_in_the_gap_eV": {"HSE06": ["0.21: up, filled, 47% on S, 42% on Re, 10% on Zr", "0.26: up, filled, 51% on S, 38% on Re, 11% on Zr", "0.38: up, filled, 46% on S, 38% on Re, 15% on Zr", "0.85: down, filled, 42% on Re, 37% on S, 20% on Zr", "2.00: down, empty, 49% on Zr, 39% on S, 12% on Re"], "r²SCAN+rVV10 with spin–orbit coupling": ["0.26: filled", "0.32: filled", "0.47: filled", "0.85: filled", "1.38: empty", "1.44: empty"]}, "nearest_atoms": ["Re 0.92 0.58 0.01", "H -0.92 -0.58 2.52", "S -0.99 -0.43 1.19", "S -1.01 1.48 -1.38", "S 0.70 -1.43 -1.41", "S 2.43 -0.55 1.52", "S 2.45 1.61 -1.56", "S 0.69 2.55 1.40", "Zr 4.08 0.54 0.00", "Zr 2.46 3.66 -0.05", "Zr -1.16 -2.77 -0.23", "Zr 2.45 -2.62 0.00", "Zr -1.15 3.63 -0.08", "S 0.57 -3.70 1.37", "Zr -3.12 0.61 -0.22", "S -2.97 -3.66 1.32"], "next_states_found": [{"higher_by_eV": {"HSE06": 0.21}, "net_spin_μB": 2, "structure": "One Re lies 0.27 Å along the normal from a site of Zr, with 1 H at 1.61 Å, 6 S at 2.47 (×3) and 2.50 (×3) Å and 6 Zr at 3.66 Å. One H lies 1.88 Å along the normal from a site of Zr, with 1 Re at 1.61 Å. The Re and the H are 1.60 Å apart."}, {"higher_by_eV": {"HSE06": 0.5}, "net_spin_μB": 4, "structure": "One Re lies 0.17 Å sideways from a site of Zr, with 6 S at 2.38, 2.42 (×2), 2.46 (×2) and 2.49 Å and 4 Zr at 3.53 (×2) and 3.64 (×2) Å. One H lies 1.20 Å beyond the sheet's outer plane of atoms, in line with a site of S along the normal, with 1 S at 1.34 Å. The Re and the H are 3.29 Å apart."}]}, {"charge": -1, "method": "HSE06", "net_spin_μB": 1, "structure": "One Re lies 0.09 Å along the normal and 0.45 Å sideways from a site of Zr, with 6 S at 2.40 (×2), 2.44, 2.51 and 2.56 (×2) Å and 4 Zr at 3.04 (×2) and 3.59 (×2) Å. One H lies 1.13 Å beyond the sheet's outer plane of atoms, in line with a site of S along the normal, with 1 S at 1.34 Å. The Re and the H are 3.39 Å apart.", "largest_moments_μB": ["Re 0.75", "S 0.07", "S 0.07"], "Bader_charges_e": ["Re +0.94", "H +0.03"], "one_electron_levels_in_the_gap_eV": {"HSE06": ["0.49: up, filled, 45% on Re, 39% on S, 16% on Zr", "0.64 (×2): up, filled, 41% on S, 40% on Re, 18% on Zr", "0.80: down, filled, 38% on Re, 38% on S, 24% on Zr", "0.87: down, filled, 42% on Re, 36% on S, 22% on Zr", "2.03: down, empty, 51% on Zr, 39% on S, 10% on Re"], "r²SCAN+rVV10 with spin–orbit coupling": ["0.48: filled", "0.56: filled", "0.63: filled", "0.78: filled", "0.91: filled", "1.42: empty"]}, "charge_correction_eV": 0.4, "nearest_atoms": ["Re 1.02 0.59 0.04", "H -1.02 -0.59 2.48", "S -0.94 -0.53 1.14", "S -0.97 1.37 -1.38", "S 0.70 -1.52 -1.38", "S 2.43 -0.66 1.52", "S 0.63 2.44 1.51", "S 2.52 1.47 -1.66", "Zr 4.05 0.40 -0.04", "Zr 2.36 3.33 -0.04", "Zr -1.15 -2.89 -0.24", "Zr 2.43 -2.71 -0.02", "Zr -1.14 3.47 -0.02", "Zr -3.09 0.47 -0.24", "S 0.57 -3.84 1.36", "S -3.06 2.43 1.36", "S -2.96 -3.80 1.31", "S -4.78 -0.65 1.32"], "next_states_found": [{"higher_by_eV": {"HSE06": 0.23}, "net_spin_μB": 1, "structure": "One Re lies 0.21 Å along the normal and 0.07 Å sideways from a site of Zr, with 1 H at 1.61 Å, 6 S at 2.50 (×2), 2.52 (×2) and 2.54 (×2) Å and 6 Zr at 3.48 (×2), 3.63 (×3) and 3.64 Å. One H lies 1.82 Å along the normal and 0.14 Å sideways from a site of Zr, with 1 Re at 1.61 Å. The Re and the H are 1.61 Å apart."}]}, {"charge": -2, "method": "HSE06", "net_spin_μB": 0, "structure": "One Re lies 0.05 Å along the normal and 0.48 Å sideways from a site of Zr, with 6 S at 2.40, 2.43 (×2), 2.54 and 2.56 (×2) Å and 4 Zr at 2.99 (×2) and 3.44 (×2) Å. One H lies 1.10 Å beyond the sheet's outer plane of atoms, in line with a site of S along the normal, with 1 S at 1.34 Å. Around a taken site of Zr, S–S has closed from 3.57 to 3.14 Å (×2). Of the host's atoms, these have drawn together: Zr–Zr from 3.68 to 3.31 Å. The sheet bends by 0.2 Å across the cell. The Re and the H are 3.44 Å apart.", "Bader_charges_e": ["Re +0.77", "H +0.02"], "one_electron_levels_in_the_gap_eV": {"HSE06": ["0.80: filled, 37% on Re, 37% on S, 26% on Zr", "0.89: filled, 42% on Re, 35% on S, 23% on Zr", "1.13: filled, 40% on Re, 37% on S, 22% on Zr"], "r²SCAN+rVV10 with spin–orbit coupling": ["0.67 (×2): filled", "0.83 (×2): filled", "1.07 (×2): filled"]}, "charge_correction_eV": 1.71, "nearest_atoms": ["Re 1.06 0.61 0.00", "H -1.06 -0.61 2.42", "S -0.93 -0.53 1.09", "S -0.94 1.34 -1.43", "S 0.68 -1.48 -1.43", "S 2.54 1.47 -1.69", "S 0.70 2.42 1.58", "S 2.44 -0.59 1.59", "Zr 4.04 0.43 -0.04", "Zr 2.38 3.29 -0.04", "Zr 2.38 -2.55 0.03", "Zr -1.02 3.35 0.03", "Zr -1.13 -2.87 -0.31", "Zr -3.05 0.47 -0.31", "S 0.55 -3.81 1.34", "S -3.04 2.39 1.34", "S -2.95 -3.78 1.27", "S -4.76 -0.65 1.27"], "next_states_found": [{"higher_by_eV": {"HSE06": 0.1}, "net_spin_μB": 0, "structure": "One Re lies 0.15 Å along the normal and 0.22 Å sideways from a site of Zr, with 1 H at 1.62 Å, 6 S at 2.50 (×2), 2.54, 2.58 (×2) and 2.60 Å and 6 Zr at 3.26, 3.28, 3.48, 3.51, 3.74 and 3.76 Å. One H lies 1.77 Å along the normal and 0.23 Å sideways from a site of Zr, with 1 Re at 1.62 Å. The Re and the H are 1.61 Å apart."}]}], "lowest_neutral_shapes_of_the_search": [{"method": "r²SCAN+rVV10, roughly, in the small cell", "above_the_lowest_eV": 0.0, "net_spin_μB": 2, "structure": "One Re lies 0.06 Å along the normal and 0.33 Å sideways from a site of Zr, with 6 S at 2.41 (×3), 2.47, 2.49 and 2.56 Å and 4 Zr at 3.15, 3.43, 3.53 and 3.72 Å. One H lies 1.18 Å beyond the sheet's outer plane of atoms, leaning from its nearest atom, with 1 S at 1.35 Å. The Re and the H are 3.34 Å apart."}, {"method": "r²SCAN+rVV10, roughly, in the small cell", "above_the_lowest_eV": 0.14, "net_spin_μB": 2, "structure": "One Re lies 0.25 Å along the normal from a site of Zr, with 1 H at 1.61 Å, 6 S at 2.48 (×3) and 2.51 (×3) Å and 6 Zr at 3.66 Å. One H lies 1.86 Å along the normal from a site of Zr, with 1 Re at 1.61 Å. The Re and the H are 1.61 Å apart."}, {"method": "r²SCAN+rVV10, roughly, in the small cell", "above_the_lowest_eV": 0.14, "net_spin_μB": 2, "structure": "One Re lies 0.22 Å sideways from a site of Zr, with 6 S at 2.38, 2.44, 2.46, 2.48 and 2.50 (×2) Å and 4 Zr at 3.42, 3.45, 3.48 and 3.52 Å. One H lies 1.19 Å beyond the sheet's outer plane of atoms, in line with a site of S along the normal, with 1 S at 1.35 Å. The Re and the H are 3.34 Å apart."}, {"method": "r²SCAN+rVV10, roughly, in the small cell", "above_the_lowest_eV": 0.55, "net_spin_μB": 2, "structure": "One Re lies 0.13 Å along the normal and 0.45 Å sideways from a site of Zr, with 5 S at 2.32, 2.40 (×3) and 2.51 Å and 4 Zr at 3.08, 3.38, 3.55 and 3.76 Å. From it, that site's other neighbours are 1 S at 3.42 Å. One H lies 1.77 Å along the normal and 1.08 Å sideways from a site of Zr, with 1 S at 1.36 Å. The Re and the H are 2.45 Å apart."}], "run_times": ["r²SCAN+rVV10 single point in our DFT code (36 atoms): 11 s on 4 vCPUs (AMD EPYC).", "r²SCAN+rVV10 rough relaxations of the search, up to eight in turn, in our DFT code, 23 runs (37 atoms): 78 to 1,291 s each on 4 vCPUs (AMD EPYC 9755).", "relaxations with a learned potential, and not DFT (37 atoms): 7 s on one shared H100.", "r²SCAN+rVV10 single point in our DFT code, 7 runs (108 to 109 atoms): 44 to 298 s each on 16 vCPUs (AMD EPYC, AMD EPYC 9755, Intel Xeon 6975P-C).", "r²SCAN+rVV10 relaxation in our DFT code, 15 runs (109 atoms): 220 to 990 s each on 16 vCPUs (AMD EPYC 9755).", "HSE06 single point in our DFT code (108 atoms): 15 s on one H200.", "HSE06 relaxation in our DFT code, 18 runs (109 atoms): 16 to 48 s each on one H100.", "HSE06 search for a lower electronic state in our DFT code, 5 runs (109 atoms): 36 to 73 s each on one H100.", "r²SCAN+rVV10 search for a lower electronic state in our DFT code, 5 runs (109 atoms): 309 to 966 s each on 16 vCPUs (AMD EPYC 9755, Intel Xeon 6975P-C).", "screened hybrid single point in our DFT code (108 atoms): 37 s on one H200.", "screened hybrid single point with a search for a lower electronic state in our DFT code, 5 runs (109 atoms): 59 to 143 s each on one H100.", "rev-vdW-DF2 single point in our DFT code (108 atoms): 35 s on 16 vCPUs (AMD EPYC).", "rev-vdW-DF2 relaxation with a search for a lower electronic state in our DFT code, 5 runs (109 atoms): 189 to 577 s each on 16 vCPUs (AMD EPYC 9755, Intel Xeon 6975P-C).", "r²SCAN+rVV10 spin–orbit single point in our DFT code (108 atoms): 15 s on one H200.", "r²SCAN+rVV10 spin–orbit single point with a search for a lower electronic state in our DFT code, 5 runs (109 atoms): 22 to 35 s each on one H100."]}